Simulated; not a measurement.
{"film": "amorphous In–Ga–Zn oxide (In:Ga:Zn = 3:2:1)", "defect": "one added H", "series": "Added H atoms in amorphous In–Ga–Zn oxide (In:Ga:Zn = 3:2:1), from site to site", "method": "Plane-wave PAW DFT in our DFT code, at the one k-point (¼, ¼, ¼) and at the film's own fixed lattice. r²SCAN found the structures, with the middle of a smooth cutoff at 330 eV in the searches and then at 540 eV. HSE06, DD-PBE0 and HISS are single points at those structures, at 510 eV. DD-PBE0 has 1/ε∞ = 0.267 of exact exchange, by the film's calculated ε∞, and HISS is a double range-separated hybrid. An even number of electrons was relaxed without spin, and then tested for a lower magnetic state in r²SCAN, but in the hybrids only at saddles with a narrow gap. \"HSE06, relaxed\" is no single point, but has each structure converged again in HSE06. At each charge DFT relaxed starting structures about the site, and for a full shell that stayed there a learned potential proposed more. The lowest form at the site was taken, which needn't be the lowest in the cell. Where hops were searched, it then settled, step by step, into any lower minimum that it reaches with its electrons kept, either over less than 0.2 eV or, if that minimum is no hop away, by a way no higher than its lowest hop. Values are for the settled form unless they say otherwise. H was searched throughout one sphere, of radius 3.5 Å about an O, so its forms lie at different places. At +1 it's a hydroxyl. At −1 it was searched as H⁻ on metal, and separately as a hydroxyl beside two electrons that metals trap within 4.2 Å of the H, and a level takes the lower of those in each method unless it says otherwise. That second search mostly began by drawing two metals together as the O between them made way. It had no learned potential, hops or settling, so how fast its form arises is unknown, and charge 0 wasn't started from it. A hop moves an O or H by over 1.5 Å to another site, or changes what an H is bonded to. It keeps any trapped electrons at every minimum and saddle on its way, and in r²SCAN has a barrier back of at least 0.15 eV. Its barrier is r²SCAN's highest saddle over the start, with no zero-point energy or correction for images. Where it has several, those within 0.1 eV of that one were tested too, and some lower ones, as where its prefactor is large. Its rate adds the waiting time over any of them that lengthens the wait by a quarter or more in some method. An untested one may still be the slowest. A rate is along that one way, and counts no time in any minimum but the start. A hop's end may fall further. A single hop may be undone, so these aren't the activation energies of diffusion. Climbing-image nudged elastic bands (NEBs) ran towards the likeliest neighbouring minima. A saddle was sought at each hump, and any that converged was relaxed down both sides, until saddles, or NEBs with no hump, joined the two ends, or a few rounds had run. The lowest hops found are given, with each sort of end in turn. Rates are from harmonic transition-state theory with quantum modes and no thermal expansion, times Skodje and Truhlar's tunnelling factor for a parabolic barrier. A prefactor is one saddle's rate divided by exp(−barrier/kT), so it includes the zero-point energy, which the barrier leaves out. Every method's rate has r²SCAN's prefactor, in which any other mode within 15 cm⁻¹ of zero counts as 15. The modes are the whole cell's, at the lower cutoff. Structures and charges are r²SCAN's. In, Ga and Zn count as bonded to O within 2.65, 2.35 and 2.5 Å, and to H within 2.45, 2.2 and 2.25. A bond to O is broken or made if it passes that by 0.15 Å on both sides. Coordinates are in Å from the O, the vacant site, the H or the middle of two H.", "film's_making": "The film is modelled by 8 cubic, periodic and stoichiometric cells of 174 atoms, with no surface and no hydrogen of their own. A learned potential cooled each from a melt, at 10 K/ps from 1,900 to 700 K, at no pressure. r²SCAN relaxed the cells to zero pressure, though a cube keeps a shear stress of about 1 GPa, and aged them: it put a vacancy (neutral, and +2) or a proton at each O, or a hydride beside each metal atom, relaxed, undid that and relaxed again, and kept any form that was over 0.04 eV lower with no O–O or metal–metal bond. A wider search can still find lower ones. A sputtered or ALD film isn't made so, and its structure may differ.", "known_errors": "At 34 sites r²SCAN's search was repeated with twice the effort and another seed. Of their 50 lowest barriers, 37 stayed within 0.05 eV. The rest moved by a median of 24%, and three several-fold, mostly as the defect began in another form. At the full cutoff and with opposite finite differences, 12 hops' r²SCAN prefactors moved by 0.08 of a decade (root mean square; 20%), but the harmonic approximation itself wasn't tested. Converged again in cells eight times as large, in r²SCAN at the lower cutoff, 61 barriers moved by 0.10 eV (root mean square; 12% of their mean), and most where the defect rearranges the film widely. Nine more had saddles whose filled level lay over r²SCAN's conduction edge or within 0.3 eV of it, and at least four of those ionised. Even with their electrons kept at the defect, the nine fell by 25% on average (17% in HSE06 at those structures), and two by over 75%. At the same structures, 31 r²SCAN barriers differed in VASP by 0.05 eV (root mean square; 6%). Against the RPA at the same structures, 36 barriers of defects with H were on average 12% lower in r²SCAN, and 7 to 8% in HSE06 and DD-PBE0, while HISS's scattered by 12%. For 24 of bare vacancies, the root mean square difference was 5% in HSE06 and DD-PBE0, 10% in r²SCAN and 14% in HISS. ", "lab_check": "We found no measurement of single hops in a film, or of H⁻'s, so only H⁺'s long-range diffusion was tested. For H⁺ in crystalline In₂O₃, HSE06's diffusivity at 450 °C was 6 times the measured one, within our bar of 30 times, but its activation energy was 44% (0.21 eV) too high, which misses our bar of 25%. In amorphous InGaZnO₄, HSE06's diffusivity (a geometric mean of eight cells) was off from four measured ones by a factor of 12 (from the logarithms' root mean square), within the bar of 30, being about 12 times too low at 100 °C and 19 times too high at 400. Its activation energy was 54% (0.44 eV) over the slope through those four, which misses the bar of 25%, and the other methods' were 46 to 68% over. The search was widened after the first comparison, in which HSE06 had a factor of 14 and 61%. The four are from one study, by way of a later paper's figure, of films rich in H whose ratio we took to be 1:1:1, and don't lie on one line: deuterium's slope up to 200 °C is 0.89 eV, and H's from 300 °C is 1.29. In crystalline ZnO, where we set no bar as measured slopes disagree, HSE06's diffusivity at 300 °C was about 85 times two measured ones, which traps may lower. Models of films' anneals and transistors' drift that were built on like calculations have missed their tests against measurements.", "cell": {"atoms": "In36 Ga24 Zn12 O102", "side_Å": 13.07, "film's_density_g/cm³": 6.15}, "site": "cell 1, site 94, an O that was chosen at random, apart from its cell's others", "charges": [{"charge": "+1", "start": {"hydrogen_is": "a hydroxyl", "hydrogen": [{"nearest_O_Å": 0.985, "next_O_Å": 1.79, "between_those_O_Å": 2.73, "nearest_O's_metals": "In at 2.09 Å (5 O), In at 2.19 Å (6 O)", "Bader_charge_e": 0.61}]}, "search": "17 relaxations at neighbouring places, 19 NEBs and 18 saddles", "hops": [{"hop": "the proton moves to another O", "saddles_on_the_way": 1, "H_moves_Å": [1.75], "film's_change": {"furthest_move": "In by 0.52 Å", "move_over_0.5_Å": "1 In", "bonds_broken": "1 In–O", "bonds_made": "1 Ga–O"}, "saddle": {"its_unstable_mode_moves_most": "H", "hydrogen": [{"nearest_O_Å": 1.225, "next_O_Å": 1.25, "between_those_O_Å": 2.43, "nearest_O's_metals": "In at 2.08 Å (5 O), In at 2.16 Å (6 O), Ga at 2.18 Å (5 O)", "Bader_charge_e": 0.6}], "atoms_within_3.5_Å_of_the_moving_H_xyz": "H 0.00 0.00 0.00; O -0.44 -0.55 -1.00; O 0.73 0.77 0.67; In 1.32 0.50 -1.69; O -1.44 -1.43 1.58; O -0.22 2.02 -1.61; In 0.20 -0.70 2.52; Zn 0.01 2.63 0.32; Ga -1.69 0.95 -1.97; O 1.91 -1.54 1.63; In -1.00 -2.53 -1.31; O 2.70 -1.05 -1.06; O -3.07 0.33 -0.90; In 2.91 0.32 1.37; Ga 2.23 -2.42 0.09", "imaginary_wavenumber_cm⁻¹": 1112}, "end": {"hydrogen_is": "a hydroxyl", "hydrogen": [{"nearest_O_Å": 0.973, "next_O_Å": 2.19, "between_those_O_Å": 2.86, "nearest_O's_metals": "Zn at 2.05 Å (4 O), In at 2.27 Å (6 O), In at 2.29 Å (5 O)", "Bader_charge_e": 0.57}]}, "end_over_the_start_eV": {"r²SCAN": 0.35, "HSE06": 0.24, "DD-PBE0": 0.22, "HISS": 0.13, "HSE06, relaxed": 0.23}, "barrier_eV": {"r²SCAN": 0.68, "HSE06": 0.68, "DD-PBE0": 0.7, "HISS": 0.78, "HSE06, relaxed": 0.67}, "barrier's_range_across_methods": {"eV": 0.11, "percent_of_their_mean": 15}, "zero-point_change_eV": -0.12, "rates": {"100 °C": {"prefactor_THz": 540.0, "log10_of_the_rate_per_second": {"r²SCAN": 5.5, "HSE06": 5.5, "DD-PBE0": 5.3, "HISS": 4.2, "HSE06, relaxed": 5.6}, "range_in_decades": 1.4, "H's_rate_over_D's": 5.4}, "250 °C": {"prefactor_THz": 140.0, "log10_of_the_rate_per_second": {"r²SCAN": 7.6, "HSE06": 7.5, "DD-PBE0": 7.4, "HISS": 6.6, "HSE06, relaxed": 7.6}, "range_in_decades": 1.0, "H's_rate_over_D's": 3.1}, "400 °C": {"prefactor_THz": 70.0, "log10_of_the_rate_per_second": {"r²SCAN": 8.8, "HSE06": 8.7, "DD-PBE0": 8.6, "HISS": 8.0, "HSE06, relaxed": 8.8}, "range_in_decades": 0.8, "H's_rate_over_D's": 2.4}}}, {"hop": "the proton moves to another O", "saddles_on_the_way": 3, "H_moves_Å": [3.46], "film's_change": {"furthest_move": "O by 0.67 Å", "move_over_0.5_Å": "1 O", "bonds_broken": "1 Ga–O", "bonds_made": "1 Ga–O"}, "saddle": {"its_unstable_mode_moves_most": "H", "hydrogen": [{"nearest_O_Å": 0.973, "next_O_Å": 1.81, "between_those_O_Å": 2.65, "nearest_O's_metals": "In at 2.03 Å (5 O), In at 2.14 Å (6 O), In at 2.62 Å (6 O)", "Bader_charge_e": 0.57}], "atoms_within_3.5_Å_of_the_moving_H_xyz": "H 0.00 0.00 0.00; O 0.29 -0.83 -0.41; O 0.52 1.28 1.17; In -0.01 -0.52 2.18; In 1.13 0.13 -1.99; O -2.47 0.50 -0.21; In -1.39 2.06 0.57; In -0.84 -2.65 -0.50; O -1.35 -1.98 1.51; O 1.89 -1.38 1.93; O -0.83 0.16 -2.91; O 1.52 2.09 -1.74; O -1.86 0.77 2.39; Zn -2.89 -0.67 1.45; Ga 2.36 -2.29 0.42; O 3.06 -0.96 -0.95; O -1.03 3.05 -1.33", "imaginary_wavenumber_cm⁻¹": 499}, "end": {"hydrogen_is": "a hydroxyl", "hydrogen": [{"nearest_O_Å": 1.008, "next_O_Å": 1.59, "between_those_O_Å": 2.59, "nearest_O's_metals": "In at 2.16 Å (5 O), In at 2.18 Å (6 O), Zn at 2.45 Å (5 O)", "Bader_charge_e": 0.6}]}, "end_over_the_start_eV": {"r²SCAN": 0.03, "HSE06": 0.02, "DD-PBE0": 0.02, "HISS": 0.0, "HSE06, relaxed": 0.03}, "barrier_eV": {"r²SCAN": 0.97, "HSE06": 0.97, "DD-PBE0": 0.97, "HISS": 1.0, "HSE06, relaxed": 0.98}, "barrier's_range_across_methods": {"eV": 0.03, "percent_of_their_mean": 3}, "zero-point_change_eV": -0.02, "other_saddles_that_slow_it": [{"over_r²SCAN's_highest_eV": {"r²SCAN": -0.03, "HSE06": 0.01, "DD-PBE0": 0.02, "HISS": 0.09}, "imaginary_wavenumber_cm⁻¹": 733, "zero-point_change_eV": -0.13, "prefactor_THz": {"100 °C": 290.0, "250 °C": 110.0, "400 °C": 62.0}}], "rates": {"100 °C": {"prefactor_THz": 7.8, "log10_of_the_rate_per_second": {"r²SCAN": -0.2, "HSE06": -0.2, "DD-PBE0": -0.3, "HISS": -0.8, "HSE06, relaxed": -0.3}, "range_in_decades": 0.6, "H's_rate_over_D's": 1.5}, "250 °C": {"prefactor_THz": 7.5, "log10_of_the_rate_per_second": {"r²SCAN": 3.5, "HSE06": 3.5, "DD-PBE0": 3.5, "HISS": 3.1, "HSE06, relaxed": 3.4}, "range_in_decades": 0.5, "H's_rate_over_D's": 1.4}, "400 °C": {"prefactor_THz": 7.5, "log10_of_the_rate_per_second": {"r²SCAN": 5.6, "HSE06": 5.6, "DD-PBE0": 5.5, "HISS": 5.2, "HSE06, relaxed": 5.5}, "range_in_decades": 0.4, "H's_rate_over_D's": 1.4}}, "notes": ["Its rates, and H's over D's (in r²SCAN), count the other saddle given too, while the barrier and the prefactor beside them are those of r²SCAN's highest alone. A height over it is from single points at both saddles, as the search left them, with spin tested only at a narrow gap. Relaxed HSE06 takes HSE06's."]}, {"hop": "the proton moves to another O", "saddles_on_the_way": 3, "H_moves_Å": [3.43], "film's_change": {"furthest_move": "O by 0.41 Å", "bonds_made": "1 Ga–O"}, "saddle": {"its_unstable_mode_moves_most": "H", "hydrogen": [{"nearest_O_Å": 1.212, "next_O_Å": 1.23, "between_those_O_Å": 2.42, "nearest_O's_metals": "In at 2.07 Å (5 O), Ga at 2.14 Å (5 O), In at 2.17 Å (6 O)", "Bader_charge_e": 0.58}], "atoms_within_3.5_Å_of_the_moving_H_xyz": "H 0.00 0.00 0.00; O -0.79 0.09 0.91; O 0.83 0.24 -0.87; In 0.88 1.44 1.24; In -0.63 -0.73 -2.04; O -0.60 -2.41 -0.72; In -1.51 -1.84 1.08; O -2.24 0.71 -1.24; O 2.26 -0.21 1.44; Ga -2.10 1.69 0.36; In 2.91 -0.15 -0.63; O -0.74 2.82 0.97; O 0.60 -2.85 1.87; O 2.28 2.64 0.21", "imaginary_wavenumber_cm⁻¹": 900}, "end": {"hydrogen_is": "a hydroxyl", "hydrogen": [{"nearest_O_Å": 0.975, "next_O_Å": 2.11, "between_those_O_Å": 2.83, "nearest_O's_metals": "In at 2.19 Å (5 O), In at 2.19 Å (5 O), In at 2.44 Å (6 O)", "Bader_charge_e": 0.56}]}, "end_over_the_start_eV": {"r²SCAN": 0.8, "HSE06": 0.82, "DD-PBE0": 0.83, "HISS": 0.87, "HSE06, relaxed": 0.8}, "barrier_eV": {"r²SCAN": 1.15, "HSE06": 1.2, "DD-PBE0": 1.22, "HISS": 1.33, "HSE06, relaxed": 1.19}, "barrier's_range_across_methods": {"eV": 0.18, "percent_of_their_mean": 15}, "zero-point_change_eV": -0.12, "rates": {"100 °C": {"prefactor_THz": 260.0, "log10_of_the_rate_per_second": {"r²SCAN": -1.0, "HSE06": -1.7, "DD-PBE0": -2.0, "HISS": -3.5, "HSE06, relaxed": -1.7}, "range_in_decades": 2.5, "H's_rate_over_D's": 4.2}, "250 °C": {"prefactor_THz": 79.0, "log10_of_the_rate_per_second": {"r²SCAN": 2.9, "HSE06": 2.4, "DD-PBE0": 2.2, "HISS": 1.1, "HSE06, relaxed": 2.4}, "range_in_decades": 1.8, "H's_rate_over_D's": 2.8}, "400 °C": {"prefactor_THz": 43.0, "log10_of_the_rate_per_second": {"r²SCAN": 5.1, "HSE06": 4.7, "DD-PBE0": 4.5, "HISS": 3.7, "HSE06, relaxed": 4.7}, "range_in_decades": 1.4, "H's_rate_over_D's": 2.3}}}]}, {"charge": "−1", "start": {"hydrogen_is": "H on metal", "hydrogen": [{"nearest_O_Å": 2.513, "its_metals": "Zn at 1.73 Å (4 O), In at 1.99 Å (4 O)", "Bader_charge_e": -0.44}]}, "search": "83 relaxations at neighbouring places, 31 NEBs and 41 saddles, after pooling with another search in this cell", "ionising": "It can give electrons to the conduction band, as it becomes a hydroxyl. In r²SCAN the lowest such way found has its top 0.88 eV over the start. That is only an upper bound, and has no rate, since the band lies well over its true edge at this k-point.", "hops": [{"hop": "H moves among the metals", "saddles_on_the_way": 2, "H_moves_Å": [3.1], "film's_change": {"furthest_move": "O by 1.26 Å", "move_over_0.5_Å": "5 O, 3 In and 1 Ga", "bonds_broken": "2 In–O and 1 Zn–O", "bonds_made": "5 In–O and 1 Ga–O"}, "saddle": {"its_unstable_mode_moves_most": "H", "hydrogen": [{"nearest_O_Å": 2.22, "its_metals": "In at 1.82 Å (5 O), In at 1.84 Å (4 O)", "Bader_charge_e": -0.41}], "atoms_within_3.5_Å_of_the_moving_H_xyz": "H 0.00 0.00 0.00; In 1.64 -0.80 0.00; In -0.46 1.08 1.41; O -2.03 0.84 -0.29; O 0.14 -1.85 -1.29; O 1.65 0.87 1.45; In -1.84 -0.94 -1.42; O -1.19 -0.34 2.72; O 2.45 0.71 -1.66; O -2.22 -2.20 0.36; Ga -1.95 2.27 -1.36", "imaginary_wavenumber_cm⁻¹": 274}, "end": {"hydrogen_is": "H on metal", "hydrogen": [{"nearest_O_Å": 2.439, "its_metals": "In at 1.81 Å (5 O), In at 2.06 Å (4 O)", "Bader_charge_e": -0.41}]}, "end_over_the_start_eV": {"r²SCAN": 0.32, "HSE06": 0.42, "DD-PBE0": 0.43, "HISS": 0.56, "HSE06, relaxed": 0.42}, "barrier_eV": {"r²SCAN": 0.63, "HSE06": 0.73, "DD-PBE0": 0.75, "HISS": 0.91, "HSE06, relaxed": 0.73}, "barrier's_range_across_methods": {"eV": 0.28, "percent_of_their_mean": 37}, "zero-point_change_eV": -0.02, "rates": {"100 °C": {"prefactor_THz": 29.0, "log10_of_the_rate_per_second": {"r²SCAN": 4.9, "HSE06": 3.6, "DD-PBE0": 3.3, "HISS": 1.2, "HSE06, relaxed": 3.6}, "range_in_decades": 3.7, "H's_rate_over_D's": 0.9}, "250 °C": {"prefactor_THz": 33.0, "log10_of_the_rate_per_second": {"r²SCAN": 7.4, "HSE06": 6.5, "DD-PBE0": 6.3, "HISS": 4.7, "HSE06, relaxed": 6.5}, "range_in_decades": 2.7, "H's_rate_over_D's": 1.0}, "400 °C": {"prefactor_THz": 35.0, "log10_of_the_rate_per_second": {"r²SCAN": 8.8, "HSE06": 8.1, "DD-PBE0": 7.9, "HISS": 6.7, "HSE06, relaxed": 8.1}, "range_in_decades": 2.1, "H's_rate_over_D's": 1.1}}}, {"hop": "from H on metal to a hydroxyl", "saddles_on_the_way": 2, "H_moves_Å": [1.79], "film's_change": {"furthest_move": "O by 1.21 Å", "move_over_0.5_Å": "9 O, 3 In and 2 Ga", "bonds_broken": "3 In–O and 1 Zn–O", "bonds_made": "4 In–O and 3 Ga–O"}, "saddle": {"its_unstable_mode_moves_most": "H", "hydrogen": [{"nearest_O_Å": 1.57, "its_metals": "In at 1.78 Å (3 O)", "Bader_charge_e": -0.06}], "atoms_within_3.5_Å_of_the_moving_H_xyz": "H 0.00 0.00 0.00; O 1.43 -0.64 0.03; In -1.72 -0.05 0.43; In 0.60 -2.32 -0.73; Ga 2.52 0.40 1.08; O 1.55 1.75 1.97; O 1.40 -0.43 -2.77; O -2.29 -1.62 1.69; O -3.00 -0.43 -1.29; Zn 0.40 1.23 -3.07; O 3.12 1.16 -0.63; O -2.92 1.49 1.11", "imaginary_wavenumber_cm⁻¹": 482}, "end": {"hydrogen_is": "a hydroxyl", "hydrogen": [{"nearest_O_Å": 0.97, "next_O_Å": 2.47, "between_those_O_Å": 2.64, "nearest_O's_metals": "Ga at 1.91 Å (5 O), In at 2.17 Å (5 O)", "Bader_charge_e": 0.55}], "trapped_electrons": {"of_the_highest_filled_level": "In with 3 O has 26% (and gains 0.82 e), In with 5 O has 8% (and gains 0.19 e)", "closest_of_those_metals": "In–In at 3.03 Å, against 3.43 in the perfect film"}}, "end_over_the_start_eV": {"r²SCAN": -0.07, "HSE06": 0.0, "DD-PBE0": 0.05, "HISS": 0.37, "HSE06, relaxed": -0.01}, "barrier_eV": {"r²SCAN": 0.83, "HSE06": 0.9, "DD-PBE0": 0.93, "HISS": 1.09, "HSE06, relaxed": 0.91}, "barrier's_range_across_methods": {"eV": 0.25, "percent_of_their_mean": 27}, "zero-point_change_eV": -0.06, "rates": {"100 °C": {"prefactor_THz": 12.0, "log10_of_the_rate_per_second": {"r²SCAN": 1.9, "HSE06": 0.9, "DD-PBE0": 0.5, "HISS": -1.6, "HSE06, relaxed": 0.8}, "range_in_decades": 3.4, "H's_rate_over_D's": 1.5}, "250 °C": {"prefactor_THz": 8.1, "log10_of_the_rate_per_second": {"r²SCAN": 4.9, "HSE06": 4.2, "DD-PBE0": 4.0, "HISS": 2.5, "HSE06, relaxed": 4.1}, "range_in_decades": 2.5, "H's_rate_over_D's": 1.4}, "400 °C": {"prefactor_THz": 6.9, "log10_of_the_rate_per_second": {"r²SCAN": 6.6, "HSE06": 6.1, "DD-PBE0": 5.9, "HISS": 4.7, "HSE06, relaxed": 6.0}, "range_in_decades": 1.9, "H's_rate_over_D's": 1.3}}, "notes": ["At the end, in r²SCAN, the highest filled level lies over the conduction edge or within 0.3 eV of it, so in a larger cell the band may take its electrons."]}]}], "note_on_the_runs": "A run of rough relaxations has up to four, with the time of all and the steps of the longest.", "run_times": ["rough r²SCAN relaxations of a search, in our DFT code, 22 runs (175 atoms): 79 to 708 s each on 8 vCPUs (AMD EPYC).", "rough r²SCAN bands, with their saddles and descents, in our DFT code, 50 runs (175 atoms): 145 to 1,645 s each on 8 vCPUs (AMD EPYC, Intel Xeon).", "r²SCAN saddle search and single point, in our DFT code, 6 runs (175 atoms): 193 to 483 s each on 8 vCPUs (AMD EPYC, AMD EPYC 9755).", "single points in HSE06, DD-PBE0, HISS, with the search for lower states, in our DFT code, 9 runs (175 atoms): 38 to 49 s each on one H200.", "HSE06 saddle search and single point, in our DFT code, 4 runs (175 atoms): 26 to 36 s each on one H200.", "r²SCAN relaxation and single point, in our DFT code, 5 runs (175 atoms): 179 to 346 s each on 8 vCPUs (AMD EPYC, Intel Xeon).", "HSE06 relaxation and single point, in our DFT code, 5 runs (175 atoms): 21 to 34 s each on one H200.", "the whole cell's rough r²SCAN force constants, by finite differences, in our DFT code, 5 runs (175 atoms): 168 to 195 s each on one H200.", "rough r²SCAN relaxations of a search, in our DFT code, 6 runs (175 atoms): 259 to 2,172 s each on 4 vCPUs (AMD EPYC, Intel Xeon).", "a rough r²SCAN saddle and its descents, in our DFT code (175 atoms): 723 s on 4 vCPUs (Intel Xeon).", "the whole cell's rough r²SCAN force constants, by finite differences, in our DFT code, 3 runs (175 atoms): 183 to 222 s each on one H100.", "single points in HSE06, DD-PBE0, HISS, with the search for lower states, in our DFT code (175 atoms): 42 s on one H100.", "HSE06 saddle search and single point, in our DFT code (175 atoms): 33 s on one H100.", "single points in r²SCAN, HSE06, DD-PBE0, HISS, with the search for lower states, in our DFT code, 2 runs (175 atoms): 45 to 58 s each on one H100."]}